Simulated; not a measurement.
{"formula": "La2Zn", "space_group": "Cmcm", "property": "Bader charges", "method": {"name": "r²SCAN, with Bader's analysis of the density", "program": "our DFT code", "known_error": "In our tests on over 100 crystals, our DFT code's and VASP's mean charges of an element differed by 0.01 e in the median, and by about 0.3 e at most, in perchlorates, where our DFT code's match a calculation with all the electrons."}, "notes": ["Sites are numbered by element in the order of the structure's list, and are given only where an element's atoms differ by 0.05 e or more.", "A Bader charge is not an oxidation state: in a salt it's usually smaller, and in an alloy it also counts how the atoms share the space.", "Our own script averages the atoms' charges, and gives any maximum of the density on a bond between two like atoms of a non-metal or metalloid to those atoms.", "Electrons between the atoms, as in an electride, count as an atom's unless the density has a maximum there."], "structure": {"cell": {"a": 3.84, "b": 17.402, "c": 5.434}, "sites": [["La", "4c", 0, 0.0738, 0.25], ["La", "4c", 0, 0.7797, 0.25], ["Zn", "4c", 0, 0.4256, 0.25]], "relaxed_in": "r²SCAN", "starting_structure": "a calculated one from the Alexandria database"}, "values": {"mean_charges_e": {"La": 0.65, "Zn": -1.29}, "charges_of_unlike_sites_e": {"La1": 1.03, "La2": 0.26}, "mean_basin_volumes_Å3": {"La": 30.6, "Zn": 29.6}}, "ground_state": {"method": "r²SCAN", "program": "our DFT code", "energy_above_hull_meV_per_atom": 24, "magnetic_order": "none"}, "notes_on_the_results": {"notes": ["The remaining notes are on the crystal's structure and ground state.", "The crystal lies 24 meV per atom above another structure of this formula, one built by analogy with a form of La₂Mg, in space group I4/mmm."]}, "run_times": {"this_property": ["Our DFT code, r²SCAN single point with Bader charges (6 atoms, 560 k-points): 25 s on 4 vCPUs (Intel Xeon)."]}}